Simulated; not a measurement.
{"subject": "Diffusion of Ti in place of Cu, with one Cu vacancy, along the (101)[010] symmetric tilt boundary of CuAl2 (θ phase)", "series": ["Vacancies, alone or with a guest, diffusing along the (101)[010] symmetric tilt boundary of CuAl2 (θ phase), in which the moving element changes", "Diffusion of Ti in place of Cu, with one Cu vacancy, along grain boundaries of CuAl2 (θ phase), in which the boundary changes"], "method": "Plane-wave PAW r²SCAN, at a cutoff of 450 eV, with no spin–orbit coupling, zero-point energy, tunnelling or entropy. The periodic cell has 168 sites and one defect, 9.8 Å from its images. Its size is fixed, as are the atoms at its second boundary, 13.3 Å away. The perfect crystal's cell has 96 sites, and meshes that are about as dense. A learned potential proposed the defect's forms and the hops between them, some of several atoms at once, within about 4.5 Å of the boundary. An optimiser of ours then relaxed on r²SCAN's forces the forms that might be lowest, and the forms and saddles of the lowest routes, aiming at 0.03 eV/Å, on 4 k-points and with a Gaussian smearing of 0.25 eV. It passed by those of the host's hops that the potential, corrected by the case's DFT results, put about 0.3 eV or more under their route's top. Hops in which atoms pass from site to site in a ring round the cell, or that take an antisite about half its width from the rest of the defect, were left out. Each relaxed hop was traced from end to end, in steps that move no atom by more than about 1 Å, so a short one may have no points but its ends and its top. No frequencies were calculated. Each energy is a single point on 23 k-points, with a search for lower electronic states, extrapolated from a smearing of 0.15 eV. There the program solves a few k-points and interpolates to the rest, and the search's trials take a coarser mesh. The other methods are such single points on r²SCAN's deciding structures, on 23 k-points, scaled to their own volume of CuAl2: PBEsol (360 eV, lengths × 1.0011) and RPBE (360 eV, lengths × 1.0199). Lengths, charges and moments are r²SCAN's. A route is a chain of hops that carries Ti on without end, at least partly along the named direction, and its migration barrier is its highest point over that defect's lowest form. A guest and its vacancy or extra atom travel together, within about half the cell's width, so routes on which they part are left out. Of the host's atoms only Cu was sent from site to site, so forms and routes with antisites weren't sought, though any that turned up count. They could raise or lower the barrier. Each migration barrier counts from the lowest state in its own cell, so where the boundary binds the mover it can have a higher one than the crystal and still carry more.", "known_errors": "In random cases without a gap, a second search, twice as hard and on another potential, changed the easiest direction's value by 0.03 eV on average (2% of the mean value), and by over 0.1 eV in 4 of 32, and the other direction's by 0.02 eV on average (1% of the mean value), and by over 0.1 eV in 3 of 32. In tests, mostly of metals' grain boundaries, a new search in a cell of about twice the area changed the easiest direction's value by 0.15 eV on average (8% of the mean value), and by over 0.1 eV in 7 of 12, and the other direction's by 0.13 eV on average (6% of the mean value), and by over 0.1 eV in 3 of 11. One ordered boundary or interface at 0 K isn't a real one, which is more disordered and has many routes. ", "lab_check": "Too few measurements could be compared to pass or fail our migration barriers in conducting compounds. The mean error of r²SCAN was 1.56 eV for 3 loosely measured activation energies of guests in films of TiN (205% of their size, with all of ours too high). Such measurements disagree widely, and a film may have open gaps between its grains.", "clean_boundary": {"method": "r²SCAN", "crystal": "θ phase", "disorientation_deg": 77.37, "energy_J_m2": 0.232, "excess_volume_A": 0.16, "work_of_separation_J_m2": 2.21, "roomiest_hole_radius_A": 1.97, "roomiest_hole_radius_in_the_bulk_A": 1.85, "repeat_in_coincidence_cells": 1, "found_by": "A search of 2,770 trials on interatomic potentials, ranked by the learned PET-MAD, varied the grains' slide, the boundary's number of atoms and its repeat, at the crystal's composition. r²SCAN relaxed the lowest candidates, and this is the lowest of those that ended soundly, or the simplest that ties with it. Another form lies within 3% of its energy."}, "doubts": ["At the boundary a lone Cu vacancy's lowest route passes through antisites in r²SCAN. Those weren't sought systematically beside the guest, so the guest's barrier may be too high, and its values don't compare with that vacancy's.", "Some of these results are doubtful; see the notes after them."], "in_the_perfect_crystal": [{"defect": "Ti in place of Cu, with one Cu vacancy", "searched": {"PET-MAD": {"starts": 111, "forms": 36, "paths": 188}, "r²SCAN": {"forms": 8, "paths": 2}}, "forms": [{"form": "A", "Ti": {"neighbours_A": {"Al": [2.82, 2.82, 2.84, 2.84, 2.94, 2.94, 2.96, 2.96], "Cu": [3.18, 3.18, 3.19, 3.19, 3.23, 3.23]}, "next_atom_beyond_those_A": 3.61, "Voronoi_volume_A3": 19.1, "from_the_nearest_Cu_site_A": 3.22, "Bader_charge_e": 1.16, "moment_muB": 0.0}, "antisites": ["Al on Cu, 2.6 Å from the empty site", "Al on Cu, 4.2 Å from the empty site"], "atoms_between_sites": ["Ti"], "element_of_the_empty_site": "Al", "emptiest_Cu_site_before_it_was_emptied": {"neighbours_A": {"Cu": [2.4, 2.4], "Al": [2.56, 2.56, 2.56, 2.56, 2.56, 2.56, 2.56, 2.56]}, "next_atom_beyond_those_A": 4.24, "Voronoi_volume_A3": 12.1}, "nearest_atom_to_that_site_now_A": 0.3, "Ti_to_that_A": 3.23, "host_atoms_well_off_their_sites": 2, "over_the_lowest_form_eV": {"r²SCAN": 0.0}}, {"form": "B", "Ti": {"neighbours_A": {"Al": [2.81, 2.82, 2.85, 2.85, 2.94, 2.95, 2.97, 2.97], "Cu": [3.18, 3.18, 3.19, 3.21, 3.21, 3.21]}, "next_atom_beyond_those_A": 3.61, "Voronoi_volume_A3": 19.1, "from_the_nearest_Cu_site_A": 3.22, "Bader_charge_e": 1.17, "moment_muB": -0.0}, "antisites": ["Al on Cu, 2.6 Å from the empty site", "Al on Cu, 4.2 Å from the empty site"], "atoms_between_sites": ["Ti"], "element_of_the_empty_site": "Al", "emptiest_Cu_site_before_it_was_emptied": {"neighbours_A": {"Cu": [2.4, 2.4], "Al": [2.56, 2.56, 2.56, 2.56, 2.56, 2.56, 2.56, 2.56]}, "next_atom_beyond_those_A": 4.24, "Voronoi_volume_A3": 12.1}, "nearest_atom_to_that_site_now_A": 0.29, "Ti_to_that_A": 3.23, "host_atoms_well_off_their_sites": 2, "over_the_lowest_form_eV": {"r²SCAN": 0.0}}, {"form": "C", "Ti": {"neighbours_A": {"Al": [2.65, 2.74, 2.86, 2.87, 2.89, 2.91, 2.98, 3.03, 3.08, 3.19], "Cu": [2.81, 2.82, 2.86]}, "next_atom_beyond_those_A": 3.65, "Voronoi_volume_A3": 16.9, "from_the_nearest_Cu_site_A": 2.78, "moment_muB": -0.0}, "antisites": ["Al on Cu, 6.5 Å from the empty site", "Ti on Al, 4.2 Å from the empty site"], "element_of_the_empty_site": "Cu", "emptiest_Cu_site_before_it_was_emptied": {"neighbours_A": {"Cu": [2.4, 2.4], "Al": [2.56, 2.56, 2.56, 2.56, 2.56, 2.56, 2.56, 2.56]}, "next_atom_beyond_those_A": 4.24, "Voronoi_volume_A3": 12.1}, "nearest_atom_to_that_site_now_A": 0.04, "Ti_to_that_A": 2.78, "host_atoms_well_off_their_sites": 1, "over_the_lowest_form_eV": {"r²SCAN": 0.01}}, {"form": "D", "Ti": {"neighbours_A": {"Al": [2.66, 2.75, 2.85, 2.87, 2.87, 2.88, 2.95, 3.02, 3.03, 3.08], "Cu": [2.77, 2.86]}, "next_atom_beyond_those_A": 3.7, "Voronoi_volume_A3": 17.1, "from_the_nearest_Cu_site_A": 2.82, "moment_muB": 0.0}, "antisites": ["Al on Cu, 4.2 Å from the empty site", "Ti on Al, 2.6 Å from the empty site"], "element_of_the_empty_site": "Cu", "emptiest_Cu_site_before_it_was_emptied": {"neighbours_A": {"Cu": [2.4, 2.4], "Al": [2.56, 2.56, 2.56, 2.56, 2.56, 2.56, 2.56, 2.56]}, "next_atom_beyond_those_A": 4.24, "Voronoi_volume_A3": 12.1}, "nearest_atom_to_that_site_now_A": 0.09, "Ti_to_that_A": 2.83, "host_atoms_well_off_their_sites": 1, "over_the_lowest_form_eV": {"r²SCAN": 0.27}}, {"form": "E", "Ti": {"neighbours_A": {"Cu": [2.42, 2.42], "Al": [2.62, 2.62, 2.64, 2.65, 2.67, 2.68, 2.7, 2.71]}, "next_atom_beyond_those_A": 4.12, "Voronoi_volume_A3": 13.4, "from_the_nearest_Cu_site_A": 0.16, "Bader_charge_e": 0.7, "moment_muB": 0.0}, "emptiest_Cu_site_before_it_was_emptied": {"neighbours_A": {"Cu": [2.4, 2.4], "Al": [2.56, 2.56, 2.56, 2.56, 2.56, 2.56, 2.56, 2.56]}, "next_atom_beyond_those_A": 4.24, "Voronoi_volume_A3": 12.1}, "nearest_atom_to_that_site_now_A": 2.36, "Ti_to_that_A": 4.09, "over_the_lowest_form_eV": {"r²SCAN": 1.0}}], "main_hops": [{"hop": 1, "between_forms": ["D", "E"], "atoms_that_move_A": [["Ti", 2.69], ["Al", 2.29]], "Ti_at_the_top": {"neighbours_A": {"Cu": [2.42, 2.56], "Al": [2.63, 2.65, 2.65, 2.66, 2.66, 2.81, 2.85, 2.88]}, "next_atom_beyond_those_A": 3.5, "Voronoi_volume_A3": 14.7, "Bader_charge_e": 0.85, "moment_muB": 0.0}, "top_over_its_two_ends_eV": {"r²SCAN": [0.94, 0.21]}, "top_over_the_lowest_form_eV": {"r²SCAN": 1.2}}], "lowest_route_in_any_direction": {"hops_in_a_repeat": 14, "repeat_A": 4.8, "highest_hop": 1, "migration_barrier_eV": {"r²SCAN": 1.2, "PBEsol": 0.84, "RPBE": 0.93}}}], "at_the_boundary": [{"defect": "Ti in place of Cu, with one Cu vacancy", "searched": {"PET-MAD": {"starts": 383, "forms": 263, "paths": 531}, "r²SCAN": {"forms": 34, "paths": 13, "further_tops_looked_at": 17}}, "forms": [{"form": "A", "Ti": {"height_A": 1.39, "neighbours_A": {"Al": [2.7, 2.8, 2.82, 2.83, 2.88, 2.95, 2.98, 3.01, 3.08], "Cu": [2.79, 2.9, 2.9]}, "next_atom_beyond_those_A": 3.4, "Voronoi_volume_A3": 17.4, "from_the_nearest_Cu_site_A": 2.78, "moment_muB": 0.0}, "antisites": ["Al on Cu, 4.9 Å from the empty site", "Ti on Al, 4.3 Å from the empty site"], "element_of_the_empty_site": "Cu", "emptiest_Cu_site_before_it_was_emptied": {"height_A": 0.0, "neighbours_A": {"Al": [2.46, 2.48, 2.53, 2.56, 2.56, 2.64, 2.66, 2.66], "Cu": [2.49, 2.49]}, "next_atom_beyond_those_A": 4.18, "Voronoi_volume_A3": 12.6}, "nearest_atom_to_that_site_now_A": 0.09, "Ti_to_that_A": 2.92, "host_atoms_well_off_their_sites": 1, "over_the_lowest_form_eV": {"r²SCAN": 0.0}}, {"form": "B", "Ti": {"height_A": 1.37, "neighbours_A": {"Al": [2.67, 2.77, 2.8, 2.81, 2.91, 2.93, 2.95, 2.96, 3.1], "Cu": [2.83, 2.89, 2.93, 3.4]}, "next_atom_beyond_those_A": 3.55, "Voronoi_volume_A3": 17.2, "from_the_nearest_Cu_site_A": 2.79, "moment_muB": 0.0}, "antisites": ["Al on Cu, 4.3 Å from the empty site"], "atoms_between_sites": ["Ti"], "element_of_the_empty_site": "Cu", "emptiest_Cu_site_before_it_was_emptied": {"height_A": 0.0, "neighbours_A": {"Al": [2.46, 2.48, 2.53, 2.56, 2.56, 2.64, 2.66, 2.66], "Cu": [2.49, 2.49]}, "next_atom_beyond_those_A": 4.18, "Voronoi_volume_A3": 12.6}, "nearest_atom_to_that_site_now_A": 2.19, "Ti_to_that_A": 3.74, "host_atoms_well_off_their_sites": 1, "over_the_lowest_form_eV": {"r²SCAN": 0.04}}, {"form": "C", "Ti": {"height_A": 1.38, "neighbours_A": {"Al": [2.74, 2.79, 2.84, 2.85, 2.86, 2.94, 3.0, 3.03, 3.04, 3.27], "Cu": [2.76, 2.85, 2.88]}, "next_atom_beyond_those_A": 3.71, "Voronoi_volume_A3": 17.3, "from_the_nearest_Cu_site_A": 2.76, "moment_muB": 0.19}, "antisites": ["Al on Cu, 6.4 Å from the empty site", "Ti on Al, 4.2 Å from the empty site"], "element_of_the_empty_site": "Cu", "emptiest_Cu_site_before_it_was_emptied": {"height_A": 0.0, "neighbours_A": {"Al": [2.46, 2.48, 2.53, 2.56, 2.56, 2.64, 2.66, 2.66], "Cu": [2.49, 2.49]}, "next_atom_beyond_those_A": 4.18, "Voronoi_volume_A3": 12.6}, "nearest_atom_to_that_site_now_A": 0.08, "Ti_to_that_A": 2.85, "host_atoms_well_off_their_sites": 1, "over_the_lowest_form_eV": {"r²SCAN": 0.06}}, {"form": "D", "Ti": {"height_A": 1.38, "neighbours_A": {"Al": [2.71, 2.8, 2.84, 2.85, 2.91, 2.94, 2.94, 2.98, 3.1], "Cu": [2.79, 2.87, 2.94]}, "next_atom_beyond_those_A": 3.43, "Voronoi_volume_A3": 17.5, "from_the_nearest_Cu_site_A": 2.76, "moment_muB": 0.42}, "antisites": ["Al on Cu, 4.9 Å from the empty site", "Ti on Al, 4.4 Å from the empty site"], "element_of_the_empty_site": "Cu", "emptiest_Cu_site_before_it_was_emptied": {"height_A": 0.0, "neighbours_A": {"Al": [2.46, 2.48, 2.53, 2.56, 2.56, 2.64, 2.66, 2.66], "Cu": [2.49, 2.49]}, "next_atom_beyond_those_A": 4.18, "Voronoi_volume_A3": 12.6}, "nearest_atom_to_that_site_now_A": 2.03, "Ti_to_that_A": 4.54, "host_atoms_well_off_their_sites": 1, "over_the_lowest_form_eV": {"r²SCAN": 0.06}}, {"form": "E", "Ti": {"height_A": 0.01, "neighbours_A": {"Al": [2.74, 2.76, 2.78, 2.78, 2.83, 2.84, 3.03, 3.11, 3.17, 3.35, 3.35], "Cu": [2.99, 2.99, 3.43, 3.44]}, "next_atom_beyond_those_A": 3.82, "Voronoi_volume_A3": 18.0, "from_the_nearest_Cu_site_A": 0.94, "moment_muB": 0.0}, "emptiest_Cu_site_before_it_was_emptied": {"height_A": 0.0, "neighbours_A": {"Al": [2.46, 2.48, 2.53, 2.56, 2.56, 2.64, 2.66, 2.66], "Cu": [2.49, 2.49]}, "next_atom_beyond_those_A": 4.18, "Voronoi_volume_A3": 12.6}, "nearest_atom_to_that_site_now_A": 1.35, "Ti_to_that_A": 3.94, "host_atoms_well_off_their_sites": 1, "over_the_lowest_form_eV": {"r²SCAN": 0.31}}, {"form": "F", "Ti": {"height_A": 1.53, "neighbours_A": {"Al": [2.52, 2.64, 2.68, 2.7, 2.83, 2.89, 2.94, 2.97], "Cu": [2.74, 2.77, 3.11]}, "next_atom_beyond_those_A": 3.27, "Voronoi_volume_A3": 16.1, "from_the_nearest_Cu_site_A": 2.73, "moment_muB": 0.0}, "antisites": ["Al on Cu, 4.9 Å from the empty site"], "atoms_between_sites": ["Al", "Al", "Cu", "Ti"], "element_of_the_empty_site": "Cu", "emptiest_Cu_site_before_it_was_emptied": {"height_A": 0.0, "neighbours_A": {"Al": [2.46, 2.48, 2.53, 2.56, 2.56, 2.64, 2.66, 2.66], "Cu": [2.49, 2.49]}, "next_atom_beyond_those_A": 4.18, "Voronoi_volume_A3": 12.6}, "nearest_atom_to_that_site_now_A": 2.17, "Ti_to_that_A": 3.89, "host_atoms_well_off_their_sites": 2, "over_the_lowest_form_eV": {"r²SCAN": 1.29}}], "main_hops": [{"hop": 1, "between_forms": ["one that isn't listed", "E"], "atoms_that_move_A": [["Cu", 3.18], ["Al", 1.01], ["Al", 0.93]], "Cu_at_the_top": {"height_A": 0.14, "neighbours_A": {"Al": [2.32, 2.36, 2.36, 2.48, 2.56], "Cu": [2.53]}, "next_atom_beyond_those_A": 2.85, "Voronoi_volume_A3": 14.7, "moment_muB": -0.0}, "top_over_the_lowest_form_eV": {"r²SCAN": 1.49}}, {"hop": 2, "between_forms": ["D", "E"], "atoms_that_move_A": [["Al", 3.29], ["Al", 2.94], ["Al", 2.87], ["Ti", 2.82]], "Ti_at_the_top": {"height_A": 1.4, "neighbours_A": {"Cu": [2.6, 2.69, 2.82], "Al": [2.77, 2.79, 2.83, 2.83, 2.86, 2.9, 2.98, 3.27]}, "next_atom_beyond_those_A": 3.32, "Voronoi_volume_A3": 17.2, "moment_muB": 0.0}, "top_over_its_two_ends_eV": {"r²SCAN": [1.43, 1.19]}, "top_over_the_lowest_form_eV": {"r²SCAN": 1.49}}, {"hop": 3, "between_forms": ["A", "one that isn't listed"], "atoms_that_move_A": [["Cu", 4.05], ["Al", 2.22], ["Al", 0.83], ["Al", 0.81]], "Cu_at_the_top": {"height_A": 0.97, "neighbours_A": {"Al": [2.41, 2.42, 2.47, 2.52, 2.71, 2.72, 2.83], "Cu": [2.58]}, "next_atom_beyond_those_A": 3.16, "Voronoi_volume_A3": 14.7, "moment_muB": 0.0}, "top_over_the_lowest_form_eV": {"r²SCAN": 1.56}}, {"hop": 4, "between_forms": ["F", "A"], "atoms_that_move_A": [["Cu", 2.29], ["Al", 0.94]], "Cu_at_the_top": {"height_A": 0.02, "neighbours_A": {"Al": [2.26, 2.28, 2.33, 2.55, 2.62], "Cu": [2.57, 2.59]}, "next_atom_beyond_those_A": 2.92, "Voronoi_volume_A3": 13.9, "moment_muB": -0.0}, "top_over_its_two_ends_eV": {"r²SCAN": [0.3, 1.59]}, "top_over_the_lowest_form_eV": {"r²SCAN": 1.59}}], "lowest_route_along_[010]": {"hops_in_a_repeat": 11, "repeat_A": {"[010]": 3.0, "[-101]": 3.84}, "highest_hop": 4, "migration_barrier_eV": {"r²SCAN": 1.59, "PBEsol": 1.68, "RPBE": 1.43}}, "lowest_route_along_[-101]": {"hops_in_a_repeat": 11, "repeat_A": {"[010]": 3.0, "[-101]": 3.84}, "highest_hop": 4, "migration_barrier_eV": {"r²SCAN": 1.59, "PBEsol": 1.68, "RPBE": 1.43}}}], "result": {"in the perfect crystal": {"migration_barrier_eV": {"r²SCAN": 1.2, "PBEsol": 0.84, "RPBE": 0.93}}, "along [010]": {"migration_barrier_eV": {"r²SCAN": 1.59, "PBEsol": 1.68, "RPBE": 1.43}}, "along [-101]": {"migration_barrier_eV": {"r²SCAN": 1.59, "PBEsol": 1.68, "RPBE": 1.43}}, "segregation_energy_eV_negative_if_bound": {"r²SCAN": -0.2, "PBEsol": -0.3, "RPBE": -0.21}, "easiest_top_over_the_lowest_state_in_the_perfect_crystal_eV": {"r²SCAN": 1.39, "PBEsol": 1.38, "RPBE": 1.22}, "easiest_direction_less_the_perfect_crystal_eV": {"r²SCAN": 0.39, "PBEsol": 0.83, "RPBE": 0.5}, "agreement": "The methods agree on the sign. In r²SCAN, PBEsol and RPBE the migration barrier is higher along the boundary. They span 0.44 eV, or 53% of the largest.", "with_the_segregation_energy_counted": {"about": "That difference plus the segregation energy is the change in the activation energy of the flux that this defect carries, while it's dilute and in equilibrium with the perfect crystal. A strongly bound one soon fills its sites, and then gains less. Another defect may carry more.", "easiest_direction_less_the_perfect_crystal_eV": {"r²SCAN": 0.19, "PBEsol": 0.54, "RPBE": 0.3}, "agreement": "The methods agree on the sign. In r²SCAN, PBEsol and RPBE that flux has a higher activation energy along the boundary. They span 0.35 eV, or 65% of the largest."}, "log10_rates": {"about": "The common logarithm of (kT/h) exp(−E/kT), per second, with that migration barrier as E. The prefactor is assumed, and entropies and correlation are left out, so it may be off by a few powers of ten. It's for a defect that is already there.", "at_100_C": {"easiest direction": {"r²SCAN": -8.6, "PBEsol": -9.8, "RPBE": -6.4, "spread": 3.4}, "perfect crystal": {"r²SCAN": -3.3, "PBEsol": 1.5, "RPBE": 0.3, "spread": 4.8}}, "at_400_C": {"easiest direction": {"r²SCAN": 1.2, "PBEsol": 0.6, "RPBE": 2.4, "spread": 1.8}, "perfect crystal": {"r²SCAN": 4.2, "PBEsol": 6.9, "RPBE": 6.2, "spread": 2.7}}}}, "structures": {"of": "Ti in place of Cu, with one Cu vacancy, at the boundary, relaxed in r²SCAN", "cell_A": [[9.0021, -3.8423, 0.0], [6.0014, 7.6847, 0.0], [0.0, 0.0, 26.5595]], "boundary_at_z_A": 13.28, "symbols": "Al Al Al Al Al Al Al Al Al Al Al Al Al Al Al Al Cu Cu Cu Cu Cu Cu Cu Cu Cu Cu Cu Cu Al Al Al Al Al Al Al Al Al Al Al Al Al Al Al Al Al Al Al Al Al Al Al Al Al Al Al Al Al Al Al Al Al Al Al Al Al Al Al Al Al Al Al Al Al Al Al Al Al Al Al Al Al Al Al Al Al Al Al Al Al Al Al Al Al Al Al Al Al Al Al Al Al Al Al Al Al Al Al Al Al Al Al Al Al Al Al Al Al Al Al Al Al Al Al Al Cu Cu Cu Cu Cu Cu Cu Cu Cu Cu Cu Cu Cu Cu Cu Cu Cu Cu Cu Cu Cu Cu Cu Cu Cu Cu Cu Cu Cu Cu Cu Cu Cu Cu Cu Cu Cu Cu Cu Cu Cu Cu Ti", "lowest_form_A": [[1.08, 3.94, 0.0], [-2.0, 4.81, 0.0], [-0.94, 2.45, 1.57], [-0.94, 2.45, 24.99], [7.08, 3.94, 0.0], [4.01, 4.81, 0.0], [5.07, 2.45, 1.57], [5.07, 2.45, 24.99], [4.08, 7.78, 0.0], [1.0, 8.65, 0.0], [2.07, 6.29, 1.57], [2.07, 6.29, 24.99], [10.08, 7.78, 0.0], [7.01, 8.65, 0.0], [8.07, 6.29, 1.57], [8.07, 6.29, 24.99], [0.04, 6.2, 0.0], [-0.03, 0.06, 1.96], [-0.03, 0.06, 24.6], [6.04, 6.2, 0.0], [5.97, 0.06, 1.96], [5.97, 0.06, 24.6], [3.04, 10.04, 0.0], [2.97, 3.9, 1.96], [2.97, 3.9, 24.6], [9.04, 10.04, 0.0], [8.97, 3.9, 1.96], [8.97, 3.9, 24.6], [-0.9, 5.43, 2.37], [0.97, 3.92, 3.5], [-2.02, 3.09, 4.17], [-0.94, 5.43, 5.37], [2.07, 4.58, 6.03], [-2.01, 3.08, 7.23], [1.0, 2.24, 7.9], [2.07, 4.58, 9.08], [-0.91, 3.74, 9.76], [0.98, 2.22, 10.88], [0.97, 5.25, 11.69], [-0.9, 3.6, 13.42], [1.87, 2.92, 13.29], [0.93, 5.27, 14.9], [0.85, 2.24, 15.66], [-0.98, 3.76, 16.82], [2.01, 4.59, 17.47], [0.94, 2.25, 18.65], [-2.06, 3.09, 19.36], [2.03, 4.58, 20.52], [-0.97, 5.44, 21.2], [-2.05, 3.08, 22.39], [0.95, 3.92, 23.07], [-0.91, 5.43, 24.2], [5.11, 5.43, 2.37], [6.98, 3.92, 3.51], [3.98, 3.08, 4.17], [5.07, 5.42, 5.37], [8.07, 4.57, 6.04], [3.97, 3.08, 7.24], [6.95, 2.2, 7.93], [8.09, 4.58, 9.09], [5.04, 3.7, 9.81], [7.0, 2.24, 10.84], [6.84, 5.13, 11.76], [4.76, 3.8, 13.24], [8.1, 2.84, 13.28], [6.82, 5.17, 14.84], [6.93, 2.28, 15.71], [5.0, 3.74, 16.8], [8.01, 4.61, 17.47], [6.94, 2.24, 18.66], [3.93, 3.08, 19.33], [8.02, 4.59, 20.53], [5.03, 5.43, 21.21], [3.95, 3.08, 22.39], [6.96, 3.92, 23.07], [5.1, 5.43, 24.2], [2.1, 9.27, 2.36], [3.97, 7.77, 3.5], [0.97, 6.92, 4.17], [2.07, 9.27, 5.36], [5.09, 8.41, 6.04], [1.0, 6.93, 7.23], [4.0, 6.07, 7.91], [5.11, 8.39, 9.1], [2.11, 7.58, 9.77], [3.96, 6.05, 10.93], [4.24, 9.24, 11.65], [1.86, 7.61, 13.38], [4.79, 7.02, 13.29], [3.96, 9.11, 14.98], [3.88, 6.09, 15.67], [2.02, 7.62, 16.8], [5.02, 8.43, 17.52], [3.93, 6.07, 18.68], [0.94, 6.94, 19.34], [5.03, 8.43, 20.53], [2.03, 9.28, 21.21], [0.94, 6.93, 22.39], [3.96, 7.77, 23.07], [2.09, 9.28, 24.2], [8.11, 9.27, 2.37], [9.98, 7.77, 3.5], [6.97, 6.92, 4.17], [8.07, 9.26, 5.35], [11.08, 8.41, 6.04], [6.98, 6.91, 7.22], [10.03, 6.08, 7.89], [11.0, 8.43, 9.24], [8.08, 7.57, 9.7], [9.97, 6.09, 10.84], [11.89, 9.12, 13.25], [7.59, 7.59, 13.53], [11.11, 6.55, 13.27], [9.69, 8.94, 14.84], [9.9, 6.11, 15.68], [7.99, 7.58, 16.79], [11.01, 8.45, 17.45], [9.95, 6.1, 18.66], [6.93, 6.93, 19.35], [11.02, 8.43, 20.53], [8.03, 9.28, 21.19], [6.95, 6.93, 22.39], [9.96, 7.77, 23.06], [8.09, 9.27, 24.19], [0.01, 1.59, 3.81], [0.02, 3.07, 5.7], [0.02, 4.59, 7.56], [0.06, 6.09, 9.44], [0.09, 7.65, 11.32], [-0.02, 7.67, 15.26], [-0.0, 6.1, 17.13], [-0.03, 4.6, 19.01], [-0.01, 3.09, 20.87], [-0.01, 1.59, 22.75], [6.01, 1.58, 3.82], [6.02, 3.07, 5.71], [6.03, 4.57, 7.59], [6.05, 6.05, 9.49], [6.15, 7.61, 11.38], [5.93, 7.62, 15.3], [5.97, 6.07, 17.13], [5.98, 4.59, 19.0], [5.98, 3.08, 20.87], [5.99, 1.59, 22.75], [3.01, 5.43, 3.81], [3.03, 6.92, 5.69], [3.05, 8.42, 7.56], [3.08, 9.91, 9.46], [3.1, 11.47, 11.35], [2.92, 5.4, 13.3], [3.03, 11.49, 15.24], [2.98, 9.96, 17.15], [2.98, 8.43, 19.01], [2.98, 6.93, 20.88], [2.99, 5.43, 22.76], [9.01, 5.42, 3.81], [9.03, 6.91, 5.69], [9.05, 8.43, 7.55], [9.03, 9.94, 9.46], [9.01, 11.46, 11.34], [8.92, 5.41, 13.25], [8.99, 11.49, 15.25], [8.97, 9.93, 17.09], [8.97, 8.43, 18.98], [8.98, 6.93, 20.86], [8.99, 5.43, 22.75], [3.45, 0.96, 11.89]], "top_of_the_easiest_route_A": [[1.08, 3.94, 0.0], [-2.0, 4.81, 0.0], [-0.94, 2.45, 1.57], [-0.94, 2.45, 24.99], [7.08, 3.94, 0.0], [4.01, 4.81, 0.0], [5.07, 2.45, 1.57], [5.07, 2.45, 24.99], [4.08, 7.78, 0.0], [1.0, 8.65, 0.0], [2.07, 6.29, 1.57], [2.07, 6.29, 24.99], [10.08, 7.78, 0.0], [7.01, 8.65, 0.0], [8.07, 6.29, 1.57], [8.07, 6.29, 24.99], [0.04, 6.2, 0.0], [-0.03, 0.06, 1.96], [-0.03, 0.06, 24.6], [6.04, 6.2, 0.0], [5.97, 0.06, 1.96], [5.97, 0.06, 24.6], [3.04, 10.04, 0.0], [2.97, 3.9, 1.96], [2.97, 3.9, 24.6], [9.04, 10.04, 0.0], [8.97, 3.9, 1.96], [8.97, 3.9, 24.6], [-0.89, 5.43, 2.36], [0.98, 3.92, 3.49], [-2.02, 3.08, 4.16], [-0.93, 5.42, 5.34], [2.09, 4.57, 6.01], [-1.99, 3.08, 7.23], [1.01, 2.21, 7.86], [2.1, 4.53, 8.97], [-0.88, 3.79, 9.72], [1.02, 2.22, 10.78], [1.42, 5.75, 11.29], [-0.86, 3.63, 13.59], [1.94, 2.41, 13.32], [1.0, 5.47, 15.38], [0.81, 2.26, 15.76], [-1.01, 3.82, 16.87], [2.04, 4.56, 17.63], [0.91, 2.23, 18.7], [-2.08, 3.1, 19.38], [2.02, 4.58, 20.56], [-0.98, 5.44, 21.24], [-2.06, 3.08, 22.4], [0.95, 3.92, 23.09], [-0.91, 5.43, 24.2], [5.11, 5.43, 2.36], [6.98, 3.92, 3.5], [3.99, 3.09, 4.16], [5.08, 5.42, 5.35], [8.07, 4.58, 6.01], [4.0, 3.08, 7.22], [6.96, 2.21, 7.9], [8.1, 4.63, 9.02], [5.04, 3.7, 9.82], [7.05, 2.3, 10.83], [6.82, 5.1, 11.77], [4.47, 4.08, 13.3], [8.48, 2.58, 13.26], [6.75, 5.13, 14.84], [6.96, 2.34, 15.7], [4.96, 3.75, 16.78], [7.98, 4.68, 17.51], [6.9, 2.26, 18.71], [3.93, 3.08, 19.36], [7.99, 4.62, 20.56], [5.02, 5.44, 21.22], [3.94, 3.09, 22.4], [6.95, 3.93, 23.08], [5.09, 5.43, 24.2], [2.11, 9.27, 2.35], [3.97, 7.77, 3.48], [0.98, 6.93, 4.16], [2.08, 9.27, 5.34], [5.1, 8.41, 6.02], [1.01, 6.94, 7.17], [4.02, 6.06, 7.88], [5.13, 8.39, 9.1], [2.13, 7.67, 9.68], [4.06, 6.04, 10.9], [4.46, 9.43, 11.66], [2.0, 7.54, 13.61], [4.77, 7.03, 13.27], [4.02, 9.17, 14.98], [3.87, 6.06, 15.62], [2.01, 7.65, 16.83], [5.01, 8.43, 17.51], [3.93, 6.1, 18.7], [0.93, 6.97, 19.43], [5.02, 8.44, 20.54], [2.02, 9.29, 21.22], [0.94, 6.94, 22.4], [3.95, 7.77, 23.08], [2.09, 9.28, 24.2], [8.11, 9.27, 2.35], [9.98, 7.77, 3.49], [6.98, 6.92, 4.16], [8.08, 9.26, 5.33], [11.1, 8.4, 6.02], [7.0, 6.91, 7.21], [10.08, 6.11, 7.86], [11.04, 8.43, 9.22], [8.11, 7.55, 9.68], [10.01, 6.1, 10.84], [11.94, 9.3, 13.23], [7.64, 7.41, 13.5], [11.18, 6.59, 13.26], [9.79, 8.91, 14.9], [9.92, 6.13, 15.65], [7.99, 7.57, 16.8], [11.02, 8.46, 17.48], [9.95, 6.12, 18.68], [6.92, 6.94, 19.35], [11.01, 8.44, 20.54], [8.03, 9.28, 21.21], [6.94, 6.93, 22.4], [9.96, 7.77, 23.07], [8.09, 9.28, 24.2], [0.02, 1.58, 3.8], [0.04, 3.06, 5.68], [0.04, 4.59, 7.52], [0.05, 6.15, 9.34], [0.02, 7.74, 11.25], [-0.07, 7.73, 15.29], [-0.08, 6.22, 17.3], [-0.04, 4.6, 19.06], [-0.03, 3.09, 20.9], [-0.01, 1.59, 22.76], [6.02, 1.59, 3.8], [6.03, 3.07, 5.69], [6.04, 4.57, 7.56], [6.07, 6.06, 9.46], [6.18, 7.62, 11.37], [7.44, 12.37, 13.3], [5.93, 6.08, 17.13], [5.95, 4.6, 19.02], [5.97, 3.1, 20.89], [5.98, 1.59, 22.76], [3.02, 5.43, 3.8], [3.05, 6.92, 5.68], [3.08, 8.43, 7.53], [3.13, 9.93, 9.47], [3.15, 11.53, 11.35], [5.96, 7.63, 15.29], [3.04, 11.56, 15.25], [2.98, 9.97, 17.14], [2.97, 8.45, 19.02], [2.98, 6.94, 20.9], [2.98, 5.44, 22.76], [9.02, 5.43, 3.8], [9.04, 6.92, 5.67], [9.07, 8.43, 7.52], [9.07, 9.93, 9.44], [8.92, 11.46, 11.38], [9.01, 5.35, 13.24], [8.86, 11.47, 15.25], [8.97, 9.92, 17.11], [8.96, 8.44, 19.0], [8.98, 6.94, 20.88], [8.98, 5.44, 22.76], [3.51, 0.91, 11.84]]}, "notes_on_the_results": {"doubts": ["For Ti in place of Cu, with one Cu vacancy, at the boundary: its lowest form has an atom on another element's site, and might come apart. Such forms weren't sought systematically, so other cells may have one that was missed. In r²SCAN, at the relaxations' settings, it lies 0.27 eV under the lowest relaxed form with none, from which its barriers would be that much lower.", "For Ti in place of Cu, with one Cu vacancy, at the boundary: its route along [010] passes a form with an atom on another element's site, and such routes weren't sought systematically.", "For Ti in place of Cu, with one Cu vacancy, at the boundary: its route along [-101] passes a form with an atom on another element's site, and such routes weren't sought systematically.", "For Ti in place of Cu, with one Cu vacancy, in the perfect crystal: its lowest form has an atom on another element's site, and might come apart. Such forms weren't sought systematically, so other cells may have one that was missed. In r²SCAN, at the relaxations' settings, it lies 0.99 eV under the lowest relaxed form with none, from which its barriers would be that much lower. The relaxed hops of its routes don't pass that form, so its barriers assume equilibrium between the forms, and leaving it may take more.", "For Ti in place of Cu, with one Cu vacancy, in the perfect crystal: its route in any direction passes a form with an atom on another element's site, and such routes weren't sought systematically."]}, "run_times": ["search for forms and paths on the learned potential PET-MAD, 2 runs (167 atoms): 52 to 13,222 s each on 16 vCPUs (AMD EPYC 9755).", "r²SCAN relaxations of forms, paths and saddles in the DFT code, 20 runs (167 atoms): 33 to 219 s each on one H100.", "force constants on the learned potential PET-MAD, from which DFT's optimiser starts, 18 runs (167 atoms): 67 to 380 s each on 8 vCPUs (AMD EPYC 9755).", "search for forms and paths on the learned potential PET-MAD, 16 runs (95 to 167 atoms): 3 to 1,319 s each on 8 vCPUs (AMD EPYC, AMD EPYC 9755, Intel Xeon).", "r²SCAN single point, with a search for lower electronic states, in the DFT code, 16 runs (95 to 167 atoms): 20 to 51 s each on one H100.", "PBEsol stresses of the perfect crystal, for its lattice, in the DFT code (6 atoms): 51 s on 16 vCPUs (AMD EPYC).", "PBEsol single point, with a search for lower electronic states, in the DFT code, 7 runs (95 to 167 atoms): 16 to 27 s each on one H100.", "RPBE stresses of the perfect crystal, for its lattice, in the DFT code (6 atoms): 49 s on 16 vCPUs (AMD EPYC).", "RPBE single point, with a search for lower electronic states, in the DFT code, 7 runs (95 to 167 atoms): 15 to 42 s each on one H100.", "r²SCAN single point, with a search for lower electronic states, in the DFT code (168 atoms): 33 s on one H200.", "PBEsol single point, with a search for lower electronic states, in the DFT code (168 atoms): 17 s on one H200.", "RPBE single point, with a search for lower electronic states, in the DFT code (168 atoms): 19 s on one H200.", "r²SCAN relaxations of forms, paths and saddles in the DFT code, 9 runs (95 atoms): 286 to 2,539 s each on 8 vCPUs (AMD EPYC, AMD EPYC 9755, Intel Xeon, Intel Xeon 6975P-C).", "r²SCAN single point, with a search for lower electronic states, in the DFT code (96 atoms): 247 s on 8 vCPUs (AMD EPYC).", "PBEsol single point, with a search for lower electronic states, in the DFT code (96 atoms): 120 s on 8 vCPUs (AMD EPYC).", "RPBE single point, with a search for lower electronic states, in the DFT code (96 atoms): 129 s on 8 vCPUs (AMD EPYC)."]}